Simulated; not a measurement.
{"step": "Mo(CH2CHCH2)Cp(CO)2* → MoCp(CO)2* + CH2CHCH2*", "covered_by": "NH*, 18 in the cell, or 10.8 a nm²", "abbreviations": {"Cp": "cyclopentadienyl, C5H5"}, "face": "Mo(321)", "about": "Part of a network of reactions for the thermal atomic layer deposition of Mo on itself. The slab was cut from the crystal at rev-vdW-DF2's lattice (a = 3.149 Å), and is 8.2 Å thick, with its lowest 45% of atoms held. It has narrow (110) terraces, between close-packed steps. In rev-vdW-DF2's tests of this slab with Cl, CO and an adatom, a finer k-mesh than the energies' moved an energy of adsorption by up to 0.02 eV (0.9%), a wider cell (where the site was the same) by 0.010 eV (0.5%), and more held layers by 0.007 eV (0.4%), where the percentages are of those energies' mean size.", "method": "Plane-wave PAW DFT in our DFT code. rev-vdW-DF2 made the structures and vibrations, from starts that learned potentials proposed, and r²SCAN+rVV10, optB88-vdW and RPBE are single points on those structures. optB88-vdW is close kin to rev-vdW-DF2, so their agreement shows little. RPBE has no dispersion, so it binds large fragments too weakly, to the slab and to each other. A star marks what is adsorbed. Energies are electronic, with no zero-point energy unless they say so. PET-MAD ran with D3 dispersion. The slab is Mo99, with its lowest 45 atoms held, in a cell of 1.67 nm² by 27.5 Å, with a dipole correction. Its k-mesh is 2×2 shifted for structures and 2×2 shifted for energies, which are extrapolated from a Gaussian smearing of 0.2 eV. Each energy had a search for lower electronic states. rev-vdW-DF2's also tested for a magnet, and the other methods have spin only where it found one. In a bond or a structure the slab's atoms are marked (s) and the layer's (l), and z is from the slab's highest atom under the layer alone. Atoms count as bonded within 1.22 times the sum of their covalent radii plus 0.1 Å, and hollows of different stacking aren't told apart. Wavenumbers are with the slab held still, so by the reduced mass the stretch of a bond to one of its atoms is too low, by up to about half where that atom is much the lighter. The layer is held still too, so the stretch of a heavy atom's bond to one of its light atoms can be several times too low. The layer's copies are spectators, and whatever the equation names is added to them. Every structure has that same count, which stay whole on the slab but are arranged anew, and its energy is taken against the layer alone, as its own search arranged it, which needn't be the lowest way. What is added can squeeze the spectators into the rest of a small cell, which can cost more than on a wide face at this coverage. Only a metal atom that is added, bare or in a complex, may bond to spectators, and not if one of its ligands is their like. Any other bond to one counts as another species, and so as another step. Whether such a layer would form, or last at a process's temperature, isn't tested here. Each reactant and product is at its lowest found, in a cell of its own with the whole layer. But Mo(CH2CHCH2)Cp(CO)2* was sought by landing the free molecule, so a lower form may lie behind a barrier. A path may pass through such a form, and the values still count from the given one.", "the_layer_alone_in_rev-vdW-DF2": {"copies_by_their_bonds": {"N to 3 Mo": 18}}, "search": "The learned potential PET-MAD began 64 scans, tried tops in 96 further arrangements of the spectators, and refined the lowest. A further search put DFT's top on the clean face among the spectators. DFT tried only the lowest few paths, and a lower one may exist. Moves between sites, of the spectators too, are taken to be faster than the step.", "known_errors": ["Against 15 barriers of small molecules on Ru, Rh, Ir and NiAl, derived from measurements (three are those of functionals that match molecular beams, one of them RPBE), the mean absolute error was 0.41 eV (46% of the mean size) in rev-vdW-DF2, 0.50 (55%) in r²SCAN+rVV10, 0.35 (39%) in optB88-vdW and 0.16 (18%) in RPBE. On average rev-vdW-DF2 put the 7 from the gas 0.56 eV (77%) too low, the 5 splittings on the surface 0.29 eV (31%) too low and the 3 recombinations 0.28 eV (22%) too high. In rev-vdW-DF2, 29 differences between them of over 0.2 eV (0.87 on average) were 58% off, and 86% had the right sign. So rev-vdW-DF2 missed our pass mark (0.2 eV and 25%, with differences under 50% off and 85% right in sign). RPBE met it. Trends between faces are barely tested. No measured case had a halogen, a precursor or a large ligand, or was on Mo or a silicide.", "In all 26 whole reactions that were checked against tabulated enthalpies (of metal halides, carbonyls and RuO₄), all four methods put the way from the gaseous precursor to the film too far uphill, by a mean 1.6 to 1.9 eV a molecule (47% to 57% of the mean size). Their spread doesn't show this error, and how it's shared among the steps is unknown.", "That check is of clean faces. Among spectators only two values were checked, water's binding among O on Ru and CO's barrier to burning among O on Rh (with 0.44 of a layer, against the measured 0.5), and the mean absolute error was 0.18 eV (20% of the mean size) in rev-vdW-DF2, 0.33 (37%) in r²SCAN+rVV10, 0.18 (21%) in optB88-vdW and 0.27 (30%) in RPBE. These are too few for a pass.", "A lower arrangement may exist. A fragment that is no step's reactant has seldom had such a start.", "Of 161 random states and tops on covered faces, a search twice as long from another seed found one lower by over 0.1 eV for 29 (18%), by 1.12 eV at most, and only a higher one for 25. It found one for 1 of the 2 that had none.", "In 14 random cases with no spin in the narrower cells, VASP's r²SCAN+rVV10 gave the saddles' heights over their two ends within 0.008 eV of this program's on average (1.0% of their mean size), and 0.04 eV at worst."], "outcome": "On the lowest proposed path DFT couldn't converge this step's saddle, so the barrier is only an estimate, which may be too high or too low. The top is no stationary point: DFT relaxed it with its reacting coordinates held where PET-MAD's path was highest, and with springs on any other bond within the adsorbate that was about to part. Its distances from the slab were held too, as a first relaxation slid away from that point or was otherwise unsound. ", "top_above_the_reactants_eV": {"clean": {"rev-vdW-DF2": 0.64, "r²SCAN+rVV10": 0.64, "optB88-vdW": 0.6, "RPBE": 0.71}}, "top_above_the_free_molecule_eV": {"clean": {"rev-vdW-DF2": -5.05, "r²SCAN+rVV10": -5.72, "optB88-vdW": -4.58, "RPBE": -1.65}}, "in_rev-vdW-DF2": {"apart": {"Mo(CH2CHCH2)Cp(CO)2*": "it lies clear of the slab"}, "at_the_top": {"bonds_to_the_slab_Å": {"Mo1–Mo(s)": [3.39], "C2–Mo(s)": [2.31]}, "own_bonds_Å": {"C2–C5": 1.45, "Mo1–H6": 2.05, "C5–H6": 1.16, "C5–C7": 1.35, "Mo1–C10": 2.45, "Mo1–C12": 2.46, "C10–C12": 1.44, "Mo1–C14": 2.33, "C12–C14": 1.43, "Mo1–C16": 2.28, "C14–C16": 1.43, "Mo1–C18": 2.35, "C10–C18": 1.41, "C16–C18": 1.44, "Mo1–C20": 1.94, "C20–O21": 1.19, "Mo1–C22": 1.93, "C22–O23": 1.17}, "bader_charge_e": -0.76, "bader_charges_e": {"Mo1": 1.13, "C2": -0.19, "C5": -0.05, "C7": -0.09, "C10": -0.14, "C12": -0.21, "C14": -0.13, "C16": -0.12, "C18": -0.1, "C20": 0.6, "O21": -1.19, "C22": 0.77, "O23": -1.14}, "work_function_eV": {"the_layer_alone": 2.89, "with_it": 3.73}, "wavenumbers_cm-1": "14 38 54 64 73 74 81 98 119 135 141 153 171 204 265 301 320 361 416 449 482 484 490 513 547 565 581 603 615 688 734 746 764 780 809 815 860 878 890 927 967 983 989 1040 1050 1060 1096 1100 1197 1227 1330 1355 1360 1395 1403 1414 1561 1745 1917 2306 2915 2933 3008 3033 3115 3119 3128 3138 3152", "to_the_nearest_spectators_Å": ["O21–H(l) 2.09", "H11–H(l) 2.10", "H15–H(l) 2.12"]}}, "notes": ["Mo(CH2CHCH2)Cp(CO)2* is bound differently on the clean face (Mo to 6 Mo; C to 3 Mo (×3); H to 1 Mo (×3); C to 1 Mo (×6); C to 2 Mo; O to 1 Mo (×2)), so the two faces' values are of unlike states.", "On the clean face, the reactants are still whole on both sides of the saddle, so it only changes how they're bound.", "The two faces' tops are bound in unlike ways, so their difference includes a change of path.", "In RPBE the reactant lies above the free molecule at this structure, so barriers and rates from that state mean little there."], "doubts": ["Some of these results are doubtful; see the notes after them."], "notes_on_the_results": {"doubts": ["In rev-vdW-DF2 1 of 6 starts of Mo(CH2CHCH2)Cp(CO)2* didn't stay as they were. The lowest of those became Mo(CH2CHCH2)(CO)2* + (Cp)*, 6.07 eV above the given state, which may be short-lived.", "On PET-MAD 6 of 56 starts of Mo(CH2CHCH2)Cp(CO)2* broke up, so it may split where it reaches the slab, as most of those starts put it in a ready hole in the layer. Its state is only the lowest that stayed whole.", "Mo(CH2CHCH2)Cp(CO)2* on the clean face has a ring that lies on the slab, and holds its Mo by only one carbon, so it's well on the way to splitting.", "In rev-vdW-DF2 1 of 5 starts of Mo(CH2CHCH2)Cp(CO)2* on the clean face didn't stay as they were. The lowest of those became MoCp(CO)2* + CH2CHCH2*, 0.60 eV above the given state, which may be short-lived."]}, "run_times": ["a search for a fragment's layers with the learned potential PET-MAD (171 atoms): 4,834 s on 16 vCPUs (Intel Xeon).", "anneals by molecular dynamics, and relaxations with a learned potential, and not DFT (135 atoms): 93 s on one shared H100.", "relaxations with a learned potential, and not DFT (135 atoms): 2 s on one shared H100.", "rev-vdW-DF2 relaxation of a slab in our DFT code, 4 runs (135 atoms): 174 to 371 s each on 16 vCPUs (AMD EPYC, Intel Xeon).", "rev-vdW-DF2 single point on a slab in our DFT code, with a search for lower electronic states, 4 runs (135 to 158 atoms): 76 to 1,213 s each on 16 vCPUs (AMD EPYC, Intel Xeon).", "a search for a fragment's poses with the learned potential PET-MAD (122 atoms): 4,320 s on 16 vCPUs (Intel Xeon).", "a search for a step's saddles with the learned potential PET-MAD, 3 runs (122 to 158 atoms): 1,480 to 14,766 s each on 16 vCPUs (Intel Xeon).", "a search for a fragment's poses among spectators with the learned potential PET-MAD (158 atoms): 2,374 s on 16 vCPUs (Intel Xeon).", "rev-vdW-DF2 search for a saddle and its ends in our DFT code, with the learned potential PET-MAD choosing the steps (158 atoms): 12,863 s on 16 vCPUs (AMD EPYC).", "r²SCAN+rVV10 single point on a slab in our DFT code, with a search for lower electronic states, 2 runs (135 to 158 atoms): 942 to 1,360 s each on 16 vCPUs (Intel Xeon).", "optB88-vdW single point on a slab in our DFT code, with a search for lower electronic states, 2 runs (135 to 158 atoms): 135 to 140 s each on 16 vCPUs (Intel Xeon).", "RPBE single point on a slab in our DFT code, with a search for lower electronic states, 2 runs (135 to 158 atoms): 81 to 127 s each on 16 vCPUs (AMD EPYC, Intel Xeon).", "rev-vdW-DF2 relaxation of a held top in our DFT code, with the learned potential PET-MAD choosing the steps (158 atoms): 796 s on 16 vCPUs (Intel Xeon).", "rev-vdW-DF2 force constants of an adsorbate by finite differences in our DFT code, 4 runs (158 atoms): 2,165 to 5,294 s each on 16 vCPUs (Intel Xeon)."]}